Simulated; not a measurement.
{"formula": "SbO2", "space_group": "Pnna", "property": "band gap", "method": {"name": "HSE06, without phonons or spin–orbit coupling, but for the values that name the coupling", "program": "dft", "known_error": "In our tests on 31 oxides and halides of Zn, Cd, Ga, In, Ge, Sn or Sb, HSE06's gap was nearly always narrower than the measured one, by 0.55 eV on average."}, "notes": ["HSE06's band edges were sought on its k-mesh, at points where the ground state's bands lie at or near their edges, and where its own levels pointed to a narrower gap. So a place that symmetry doesn't fix is usually taken from those bands, and is only rough.", "The change that spin–orbit coupling makes to the gap is from HSE06 made self-consistent with it.", "Coordinates of k are in the reciprocal axes of the conventional cell."], "caution": "The crystal's structure or ground state is in some doubt; see the notes after the results.", "structure": {"cell": {"a": 5.505, "b": 11.863, "c": 4.84}, "sites": [["Sb", "4c", 0.25, 0, 0.2117], ["Sb", "4d", 0.6162, 0.25, 0.25], ["O", "8e", 0.0803, 0.0952, 0.9197], ["O", "8e", 0.139, 0.6906, 0.0029]], "relaxed_in": "r²SCAN", "starting_structure": "a calculated one from the Materials Project"}, "values": {"band_gap_eV": 3.3, "gap_type": "direct", "valence_top_at": "near k = (0, 0.33, 0)", "conduction_bottom_at": "near k = (0, 0.33, 0)", "least_direct_gap_eV": 3.3, "band_gap_with_spin_orbit_eV": 3.29, "least_direct_gap_with_spin_orbit_eV": 3.29}, "measured": ["Measured on SbO2 (Pna21): band gap 3.26 eV (powder, UV-vis absorption at room temperature).", "Measured on Sb2O4 (phase not stated): optical gap 2.95 eV (UV spectroscopy)."], "ground_state": {"method": "r²SCAN", "program": "dft", "energy_above_hull_meV_per_atom": 5, "band_gap_eV": 2.63, "band_gap_with_spin_orbit_eV": 2.63, "magnetic_order": "none"}, "notes_on_the_results": {"notes": ["The remaining notes are on the crystal's structure and ground state.", "The crystal lies 5 meV per atom above another structure of this formula, a measured one (COD 9005378) in space group C2/c."]}, "run_times": {"this_property": ["HSE06 single point with band energies, 2 runs (24 atoms): 28 s (18 k-points, bands at 2 k-points) and 41 s (32 k-points, bands at 1 k-point) on 16 vCPUs (AMD EPYC).", "HSE06+SOC single point with band energies (24 atoms, 18 k-points, bands at 2 k-points): 2.0 min on 32 vCPUs (AMD EPYC).", "Together these used 83 vCPU-minutes."]}}